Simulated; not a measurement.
{"formula": "CsBiTeO6", "space_group": "P312", "property": "orbital make-up of the electronic states", "method": {"name": "r²SCAN, with Löwdin's projections of the states", "program": "our DFT code", "known_error": "In our tests on 61 crystals, our DFT code and VASP agreed within 0.05 eV on a centre and 1 point on a share nine times in ten, but another choice of orbitals often changes a share by 10 to 60% of itself, and typically moves a centre by 0.1 eV, or by 0.3 for an early metal's d and 0.7 for a metal's p."}, "notes": ["Our DFT code projects the states on free atoms' orbitals, made orthogonal by Löwdin's method, and our own script averages over energy, so counts and shares are approximate.", "A shell's centre is the mean energy of the middle 80% of its filled states, over all its element's atoms, and its marks are the means around their 10% and 90% points. Its count includes its share of the bonds, so a formally empty shell has one too.", "What a shell has below the lowest energy that is counted, as in the 2s bands of N, O and F, is left out, so its count can be short.", "Energies are from the valence-band top, and states are counted down to −12 eV, or −17 for Cs 5p, Bi 6s and Te 5s. A shell may have gaps between its marks, so its centre is a mean and needn't be a level. Weight in a distant band can pull a mark far out, and the centre too.", "The shares of the highest filled and the lowest empty state are means over any states that are degenerate with them. Those within 0.3 eV can differ, since a flatter band nearby can outweigh that state.", "The rest of the states lies in shells that aren't named, such as most elements' outer s, or in no orbital, as between the atoms. Most metals' empty p shells aren't projected on, so their neighbours' counts and shares take in part of that weight.", "The empty d shell of Cs isn't projected on, so the other atoms' shares take in part of that weight.", "These states are calculated without spin–orbit coupling, which would split Bi 6p, Cs 5p and Te 5p.", "The remaining notes are on the crystal's structure and ground state.", "The gap in r²SCAN is typically 20 to 30% too narrow, by our tests."], "values": {"filled_shells": {"Cs 5p": {"electrons_per_atom": 6.0, "centre_eV": -5.16, "lower_mark_eV": -5.4, "upper_mark_eV": -4.1}, "Bi 6s": {"electrons_per_atom": 1.0, "centre_eV": -8.59, "lower_mark_eV": -10.2, "upper_mark_eV": -7.1}, "Bi 6p": {"electrons_per_atom": 1.1, "centre_eV": -3.6, "lower_mark_eV": -5.3, "upper_mark_eV": -2.0}, "Te 5s": {"electrons_per_atom": 0.7, "centre_eV": -8.94, "lower_mark_eV": -10.3, "upper_mark_eV": -7.2}, "Te 5p": {"electrons_per_atom": 1.3, "centre_eV": -4.54, "lower_mark_eV": -5.4, "upper_mark_eV": -3.5}, "O 2p": {"electrons_per_atom": 5.0, "centre_eV": -1.73, "lower_mark_eV": -5.2, "upper_mark_eV": -0.2}}, "shares_within_0.3_eV_of_the_valence_band_top_percent": {"O 2p": 97, "the rest": 3}, "shares_within_0.3_eV_of_the_conduction_band_bottom_percent": {"O 2p": 53, "Bi 6s": 25, "Te 5s": 5, "the rest": 18}, "shares_of_the_highest_filled_state_percent": {"O 2p": 96, "the rest": 4}, "shares_of_the_lowest_empty_state_percent": {"O 2p": 49, "Bi 6s": 22, "Te 5s": 4, "the rest": 24}}, "structure": {"cell": {"a": 5.43, "c": 6.798}, "sites": [["Cs", "1a", 0, 0, 0], ["Bi", "1d", "1/3", "2/3", 0.5], ["Te", "1f", "2/3", "1/3", 0.5], ["O", "6l", 0.3975, 0.0234, 0.6667]], "relaxed_in": "r²SCAN", "starting_structure": "a calculated one from the Alexandria database"}, "ground_state": {"method": "r²SCAN", "program": "our DFT code", "energy_above_hull_meV_per_atom": 27, "magnetic_order": "none"}, "notes_on_the_results": {"notes": ["The highest energy at which Cs 5p holds most of the states is −4.68 eV, with no empty range between that and the next filled states.", "The remaining notes are on the crystal's structure and ground state.", "The crystal lies 27 meV per atom above another structure of this formula, one from our own calculations in space group Imma."]}, "run_times": {"this_property": ["Our DFT code, r²SCAN single point with density of states (9 atoms, 144 k-points, 1,152-point k-mesh for the density of states): 32 s on 16 vCPUs (Intel Xeon)."]}}